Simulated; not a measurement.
{"formula": "SrCaInN", "space_group": "Cmcm", "property": "relaxed structure and formation energy", "method": {"name": "r²SCAN", "program": "dft", "known_error": "On compounds other than oxides and halides in our tests, it missed measured formation enthalpies by 0.06 eV per atom and volumes by 1.6% on average. Its competing phases and elements may have used one too. Put on one zero, their energies agreed within 0.13 meV per atom in nine of ten, but about one magnetic run in fifty ended in another state."}, "notes": ["A learned potential took the relaxation's first steps, and DFT finished it. No distortion of lower symmetry was looked for, except any that an order of spins or orbitals brings, so the crystal may be unstable against one.", "The hull is built from a list of measured and predicted phases of these elements, in the same method. Most of those were relaxed by a learned potential and then loosely by DFT, which in a few left the potential's cell as it was.", "The states at the Fermi level are averaged over about 0.1 eV.", "The formation energy is relative to fcc Sr (ferromagnetic in r²SCAN, unlike the real metal; the moments lower that metal by about 8 meV per Sr atom), fcc Ca, tetragonal In and N₂ molecules.", "Our list of phases has no other structure of this formula, so none was compared."], "values": {"formation_energy_eV_per_atom": -0.768, "energy_above_hull_meV_per_atom": 7, "cohesive_energy_eV_per_atom": 3.53, "band_gap_eV": 0.0, "states_at_fermi_level_per_eV_per_atom": 0.28, "unenhanced_sommerfeld_coefficient_mJ_per_K2_per_mol_of_atoms": 0.66, "density_g_per_cm3": 4.37, "volume_Å3_per_atom": 24.39, "magnetic_order": "none", "dimensions_of_bonding": 3, "is_polar": false, "nearest_neighbours_Å": {"Ca–N": 2.41, "Sr–N": 2.53, "In–In": 2.9}, "neighbours": {"Sr": "2 N at 2.53 Å (92° apart), 1 Ca at 3.34 Å and 4 In at 3.60 Å", "Ca": "4 N (2 at 2.41 and 2 at 2.52 Å) [CaN₄, with angles of 96, 98 and 160°]", "In": "4 In (2 at 2.90 and 2 at 3.65 Å, the nearest two 118° apart) and 4 Sr at 3.60 Å", "N": "4 Ca (2 at 2.41 and 2 at 2.52 Å) and 2 Sr at 2.53 Å [NCa₄Sr₂ octahedron, angles 84 to 98°]"}, "shortest_distances_of_other_pairs_Å": {"Ca–Ca": 3.29, "Sr–Sr": 3.65}, "lowest_mixture_of_other_formulas": [{"formula": "Ca3N2", "space_group": "Ia-3", "share_of_atoms": 0.417, "formation_energy_eV_per_atom": -0.953, "structure_is_from": "the Materials Project"}, {"formula": "SrIn2", "space_group": "P6_3/mmc", "share_of_atoms": 0.277, "formation_energy_eV_per_atom": -0.621, "structure_is_from": "the Materials Project"}, {"formula": "Sr19In8N7", "space_group": "Fm-3m", "share_of_atoms": 0.177, "formation_energy_eV_per_atom": -0.668, "structure_is_from": "the Materials Project"}, {"formula": "Sr5In2N4", "space_group": "Cmce", "share_of_atoms": 0.129, "formation_energy_eV_per_atom": -0.677, "structure_is_by_analogy": true}], "energy_above_that_mixture_meV_per_atom": 7}, "structure": {"cell": {"a": 3.649, "b": 21.541, "c": 4.966}, "sites": [["Sr", "4c", 0, 0.1215, 0.25], ["Ca", "4c", 0, 0.2766, 0.25], ["In", "4c", 0, 0.4651, 0.25], ["N", "4c", 0, 0.7032, 0.25]], "relaxed_in": "r²SCAN", "before_relaxation": {"source": "a calculated one, made by putting other elements into a structure from the Materials Project or the Crystallography Open Database and relaxing it with the learned potential PET-OMat", "space_group": "Cmcm", "cell": {"a": 3.67, "b": 21.84, "c": 4.988}, "sites": [["Sr", "4c", 0, 0.1227, 0.25], ["Ca", "4c", 0, 0.2767, 0.25], ["In", "4c", 0, 0.4648, 0.25], ["N", "4c", 0, 0.7035, 0.25]]}}, "notes_on_the_results": {"notes": ["Through its 4 N, Ca shares edges with 4 Ca, and corners with 4 Ca (Ca–N–Ca 98 to 160°). That count leaves out Sr and In.", "No moments survive from a start with parallel spins.", "Its electrons could fill whole bands, but these overlap the next by at least 0.74 eV."]}, "run_times": {"relaxation_and_ground_state": ["r²SCAN single point, 4 runs (8 atoms): from 11 s (160 k-points, light settings) to 28 s (450 k-points) on 4 vCPUs (AMD EPYC), summing to 69 s.", "r²SCAN relaxation (8 atoms, 200 k-points, 6 steps): 12 s on 16 vCPUs (AMD EPYC).", "r²SCAN single point with band energies, 2 runs (8 atoms, 336 k-points): 10 s (bands at 227 k-points) and 18 s (bands at 672 k-points) on 16 vCPUs (AMD EPYC).", "r²SCAN single point with band energies (8 atoms, 336 k-points, bands at 19 k-points): 17 s on 4 vCPUs (AMD EPYC).", "Together these used 16 vCPU-minutes."]}}